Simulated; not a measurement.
{"formula": "Cs2TeBr6", "space_group": "Fm-3m", "property": "the gap and the moments in a hybrid functional", "method": {"name": "a hybrid functional, starting from the crystal as relaxed in r²SCAN+rVV10", "program": "dft", "settings": {"hybrid": "r2SCAN0"}, "run_in": "r²SCAN0", "as_run": ["The DFT code calculated the crystal as relaxed in r²SCAN+rVV10, with no atom moved, in r²SCAN0, which has 25% exact exchange at every range, with the rest of exchange and correlation from r²SCAN."], "in_general": "Bands and any moments are made self-consistent in the hybrid from the ground state's magnetic order, with atoms held and without spin–orbit coupling. The less a crystal screens, the more exact exchange it needs. In our tests against 125 nonmagnetic solids' measured gaps, HSE06 was mostly nearer where PBE0 gave under 5 eV, which averaged 0.5 too wide. PBE0 was nearer above. Beyond 6.5 eV both fell short. The DFT code gives the levels and the moments, and our own scripts find the band edges among them."}, "notes": ["The DFT code calculated the crystal as relaxed in r²SCAN+rVV10, with no atom moved, in r²SCAN0, which has 25% exact exchange at every range, with the rest of exchange and correlation from r²SCAN."], "structure": {"cell": {"a": 10.866}, "sites": [["Cs", "8c", 0.25, 0.25, 0.25], ["Te", "4a", 0, 0, 0], ["Br", "24e", 0.2499, 0, 0]], "relaxed_in": "r²SCAN+rVV10", "starting_structure": "a measured one from the Crystallography Open Database"}, "values": {"band_gap_by_r²SCAN0_in_eV": 3.26}, "notes_on_the_results": {"notes": ["Band gap (r²SCAN0): 3.26 eV, indirect, from W to L. The least direct gap is 3.56 eV, at L. r²SCAN+rVV10's own gap is 2.10 eV, and its least direct gap is 2.38 eV."]}, "run_times": {"this_calculation": ["r²SCAN0 single point with band energies (9 atoms, 3×3×3 k-mesh, bands at 3 k-points): 35 s on 16 vCPUs (AMD EPYC)."]}}